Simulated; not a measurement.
{"formula": "Ba(BF4)3", "space_group": "P6_3/m", "property": "relaxed structure and formation energy", "method": {"name": "r²SCAN", "program": "dft", "known_error": "On oxides and halides in our tests, it missed measured formation enthalpies by 0.07 eV per atom and volumes by 1% on average. Its competing phases and elements may have used one too. Put on one zero, their energies agreed within 0.13 meV per atom in nine of ten, but about one magnetic run in fifty ended in another state."}, "notes": ["DFT took every step of the relaxation. No distortion of lower symmetry was looked for, except any that an order of spins or orbitals brings, so the crystal may be unstable against one.", "The hull is built from a list of measured and predicted phases of these elements, in the same method. Most of those were relaxed by a learned potential and then loosely by DFT, which in a few left the potential's cell as it was.", "The states at the Fermi level are averaged over about 0.1 eV.", "A label such as F1 counts that element's sites, in the structure's order.", "The formation energy is relative to bcc Ba, α-rhombohedral B and F₂ molecules.", "Our list of phases has no other structure of this formula, so none was compared.", "Without a U, r²SCAN can turn an insulating oxide or halide with moments into a metal.", "r²SCAN can give a metal moments that are too large, or that the real one lacks, and can choose the wrong order."], "caution": "Some of these results are doubtful; see the notes after them.", "structure": {"cell": {"a": 9.37, "c": 6.463}, "sites": [["Ba", "2c", "1/3", "2/3", 0.25], ["B", "6h", 0.3957, 0.1012, 0.25], ["F", "6h", 0.0073, 0.4645, 0.25], ["F", "6h", 0.225, 0.0154, 0.25], ["F", "12i", 0.2014, 0.7499, 0.573]], "relaxed_in": "r²SCAN", "before_relaxation": {"source": "a calculated one from the Alexandria database", "space_group": "P6_3/m", "cell": {"a": 9.739, "c": 6.431}, "sites": [["Ba", "2c", "1/3", "2/3", 0.25], ["B", "6h", 0.3874, 0.1021, 0.25], ["F", "6h", 0.0208, 0.446, 0.25], ["F", "6h", 0.2227, 0.0375, 0.25], ["F", "12i", 0.1974, 0.7446, 0.5702]]}}, "values": {"formation_energy_eV_per_atom": -3.095, "energy_above_hull_meV_per_atom": 65, "cohesive_energy_eV_per_atom": 5.04, "band_gap_eV": 0.0, "states_at_fermi_level_per_eV_per_atom": 0.73, "unenhanced_sommerfeld_coefficient_mJ_per_K2_per_mol_of_atoms": 1.73, "density_g_per_cm3": 2.69, "volume_Å3_per_atom": 15.36, "magnetic_order": "ferromagnetic", "kind_of_order_is_decided_in_this_method": false, "net_moment_μB_per_formula_unit": 1.0, "dimensions_of_bonding": 3, "is_polar": false, "nearest_neighbours_Å": {"B–F": 1.39, "Ba–F": 2.67}, "neighbours": {"Ba": "9 F (3 at 2.67 and 6 at 2.73 Å) [BaF₉ tricapped trigonal prism]", "B": "4 F (1 at 1.39 and 3 at 1.40 Å)", "F1": "1 B at 1.40 Å and 1 Ba at 2.67 Å", "F2": "1 B at 1.39 Å", "F3": "1 B at 1.40 Å and 1 Ba at 2.73 Å"}, "lowest_mixture_of_other_formulas": [{"formula": "Ba(BF4)2", "space_group": "C2/m", "share_of_atoms": 0.688, "formation_energy_eV_per_atom": -3.502, "structure_is_from": "the Materials Project"}, {"formula": "BF3", "space_group": "P2_1/c", "share_of_atoms": 0.25, "formation_energy_eV_per_atom": -2.998, "structure_is_from": "the Materials Project"}, {"formula": "F2", "space_group": "C2/c", "share_of_atoms": 0.062, "formation_energy_eV_per_atom": -0.048, "structure_is_from": "the Materials Project"}], "energy_above_that_mixture_meV_per_atom": 65}, "notes_on_the_results": {"notes": ["Started from a learned potential's guess instead, DFT ends with 24 of the 32 atoms over 0.15 Å from the places that are given, by up to 1.19 Å for F, in a cell that is strained by up to 4%. That is 95 meV higher for all 32 atoms together, though on another k-mesh.", "The magnetic order is undecided, since a rougher run with opposed spins, which are slight within the atomic spheres, ended near or below parallel spins and wasn't followed up.", "Any gap is under 0.05 eV. Its Fermi level lies less than 0.1 eV below a gap of about 9.3 eV, with 2 holes between them for every 32 atoms."]}, "run_times": {"relaxation_and_ground_state": ["The learned potential PET-MAD, first guess at the structure, which DFT may not use (32 atoms): 12 s on 4 vCPUs (Intel Xeon).", "r²SCAN single point, 25 runs: from 9 s (32 atoms, 45 k-points, spin-polarised, light settings) to 88 s (32 atoms, 200 k-points, spin-polarised) on 16 vCPUs (AMD EPYC), summing to 10 min.", "r²SCAN single point, 2 runs (32 atoms, 45 k-points, light settings): 17 to 19 s each on 4 vCPUs (AMD EPYC).", "r²SCAN relaxation, 5 runs (32 atoms): from 16 s (96 k-points, 6 steps) to 49 s (96 k-points, spin-polarised, 11 steps) on 16 vCPUs (AMD EPYC), summing to 2.3 min.", "r²SCAN single point with band energies, 2 runs (32 atoms, 216 k-points, spin-polarised): 38 s (bands at 24 k-points) and 54 s (bands at 82 k-points) on 16 vCPUs (AMD EPYC).", "Together these used 3.8 vCPU-hours."]}}